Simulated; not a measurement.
{"formula": "Cu2O3", "space_group": "Fdd2", "property": "refractive index and optical absorption", "method": {"name": "r²SCAN by independent particles, moved to HSE06's gap, without excitons, local fields, phonons or spin–orbit coupling", "program": "dft"}, "notes": ["The onsets share the error of HSE06's gap. In our one test on a compound with trivalent Cu, Ag or Au, the mixed-valent AgO, HSE06's gap was a few tenths of an eV narrower than the measured one, though it often overstates other metals' gaps between d levels.", "Coordinates of k are in the reciprocal axes of the conventional cell."], "caution": "Some of these results are doubtful; see the notes after them.", "structure": {"cell": {"a": 9.577, "b": 11.875, "c": 3.446}, "sites": [["Cu", "16b", 0.1165, 0.2031, 0], ["O", "8a", 0, 0, 0.0763], ["O", "16b", 0.018, 0.3318, 0.1223]], "relaxed_in": "r²SCAN", "starting_structure": "a calculated one from the Alexandria database"}, "values": {"refractive_index_at_long_wavelengths": 3.28, "electronic_permittivity": 10.8, "refractive_index_at_589_nm": 4.08, "refractive_index_at_589_nm_by_polarisation": {"along a": 4.24, "along b": 4.25, "along c": 3.75}, "birefringence_at_long_wavelengths": 0.419, "birefringence_at_589_nm": 0.495, "abbe_number": null, "onset_of_direct_absorption_at_1_per_μm_eV": 1.56, "onset_above_band_gap_eV": 0.02, "onset_of_direct_absorption_at_10_per_μm_eV": 1.91, "direct_absorption_at_589_nm_per_μm": 15, "efficiency_of_an_ideal_solar_cell_0.5_μm_thick_by_direct_absorption_percent": 30.4}, "ground_state": {"method": "r²SCAN", "program": "dft", "energy_above_hull_meV_per_atom": 73, "magnetic_order": "none"}, "notes_on_the_results": {"notes": ["The shift to HSE06's gap, of 1.14 eV, is probably set by d or f levels. It would then be false for the other transitions, and this spectrum far from the real one.", "Every transition is moved up by 1.14 eV, which makes the least direct gap 1.56 eV, as in HSE06. That is also its band gap, to within 0.02 eV.", "The transition across r²SCAN's least direct gap, at a point near k = (1, 0.67, 0.22), is weak: its Kane energy 2|p|²/m is 0.02 eV, as a mean over polarisations (0.06 along a, 0.00 along b and 0.00 along c). No transition at that point up to 3.0 eV higher has a mean Kane energy of 1 eV.", "Some polarisation reaches 1 per μm at 1.56 eV, and at 1.67 eV all of them do, a spread of 0.11 eV. By axis, it is first reached at 1.56 eV along a, 1.67 eV along b and 1.60 eV along c.", "Up to 9 eV, the mean ε₂, smoothed, has a peak of 20 at 3.4 eV.", "Light of 589 nm lies above the direct gap, so the index there is the real part of a complex one, which we haven't tested and which can change fast with the wavelength. The mean index doesn't rise from 656 nm to 486, where it is 4.23 and 3.95, so it has no Abbe number.", "Sunlight (AM1.5G) offers 27.5 mA/cm² above the band gap of 1.54 eV, of which a film 500 nm thick on a mirror, with no reflection at its front, absorbs 26.5. With only the radiative loss of a perfect absorber with that gap, a film's efficiency would be 30.4%. That is as uncertain as the absorption near the edge.", "The shift exceeds the gap that it corrects, so the strength of the absorption near the edge is uncertain.", "If this gap lies between the filled and the empty d levels of Cu, HSE06 may overstate it, since in pyrite it sets such levels over 1 eV farther apart than GW does (Zhang and Jiang, 2021, Front. Chem. 9, 747972). The onsets would then be too high, and the index too low.", "In hindsight, the test on AgO probably shows no error of HSE06's.", "The remaining notes are on the crystal's structure and ground state.", "In r²SCAN, a gap as narrow as this crystal's is often half the real one, or less."], "on_the_method": {"known_error": "In our test on pyrite, in which so large a shift was set by d levels, this method put the edge of absorption over 1 eV too high."}}, "run_times": {"this_property": ["HSE06 single point with band energies (10 atoms, 192 k-points, bands at 3 k-points): 35 s on 16 vCPUs (AMD EPYC).", "r²SCAN single point with independent-particle optics, 2 runs (10 atoms, 375 k-points): 31 s (1 k-point for the optics, 12 empty bands) and 2.8 min (25 empty bands) on 4 vCPUs (AMD EPYC).", "Together these used 22 vCPU-minutes."]}}